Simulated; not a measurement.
{"formula": "BaBPO5", "space_group": "P3_121", "property": "Seebeck coefficient against doping and temperature", "of": {"carriers": "electrons"}, "method": {"name": "Boltzmann equation at a constant relaxation time, on HSE06's bands with spin–orbit coupling, as our own script fitted them to its levels and r²SCAN's", "program": "The DFT code and BoltzTraP2 26.3.1", "known_error": "In our only tests with gaps over 1 eV in r²SCAN, on three oxides and TiCoSb, whose gaps reach 2.2 eV, it fell short of all 14 measured coefficients, typically by a third."}, "notes": ["BoltzTraP2 interpolated the bands from 69 k-points that symmetry leaves distinct, and misses further points near the edges by about 1 meV.", "Each mass is that of one parabolic band with as many electrons and the same conductivity or Seebeck coefficient.", "The values without an axis are for grains of all orientations side by side.", "While one sign of carrier conducts, the coefficient depends on how the relaxation time changes with energy, and not on its length. The second set of values has scattering in proportion to the density of states, which in doped crystals missed measurements by more, nearly always falling short, and sometimes had the wrong sign.", "The highest power factor is sought among the dopings of 10¹⁷ to 10²¹ per cm³ that give the coefficient the carriers' own sign, and leave the Fermi level within 0.5 eV of the gap.", "Doping only moves the Fermi level in the static crystal's bands, which is crude at 10²¹ per cm³. Phonon drag and polarons are left out, and whether the crystal can be so doped or so heated isn't calculated.", "The remaining notes are on the crystal's structure and ground state.", "The gap in r²SCAN is typically 20 to 30% too narrow, by our tests."], "caution": "Some of these results are doubtful; see the notes after them.", "structure": {"cell": {"a": 7.136, "c": 6.996}, "sites": [["Ba", "3a", 0.3939, 0, "1/3"], ["B", "3a", 0.9068, 0, "1/3"], ["P", "3b", 0.389, 0, "5/6"], ["O", "3b", 0.9596, 0, "5/6"], ["O", "6c", 0.1391, 0.3216, 0.0368], ["O", "6c", 0.1432, 0.5702, 0.2994]], "relaxed_in": "r²SCAN", "starting_structure": "a calculated one from the Materials Project"}, "values": {"net_doping_per_cm3": [1e+18, 1e+19, 1e+20, 1e+21], "seebeck_coefficient_microvolt_per_K": {"300 K": [-400, -210, -67, null], "600 K": [-490, -295, -122, null], "900 K": [-543, -346, -162, null]}, "seebeck_coefficient_with_scattering_by_density_of_states_microvolt_per_K": {"300 K": [-350, -166, -43, null], "600 K": [-441, -247, -84, null], "900 K": [-492, -296, -117, null]}, "seebeck_coefficient_by_axis_microvolt_per_K": {"a": {"300 K": [-400, -210, -67, null], "600 K": [-490, -295, -122, null], "900 K": [-543, -346, -162, null]}, "c": {"300 K": [-400, -209, -68, null], "600 K": [-490, -295, -122, null], "900 K": [-542, -346, -161, null]}}, "conductivity_over_relaxation_time_1e18_per_ohm_m_s": {"300 K": [0.057, 0.57, 5.4, null], "600 K": [0.055, 0.55, 5.3, null], "900 K": [0.053, 0.53, 5.1, null]}, "conductivity_over_relaxation_time_by_axis_1e18_per_ohm_m_s": {"a": {"300 K": [0.058, 0.57, 5.5, null], "600 K": [0.056, 0.56, 5.4, null], "900 K": [0.054, 0.53, 5.1, null]}, "c": {"300 K": [0.056, 0.55, 5.3, null], "600 K": [0.054, 0.54, 5.2, null], "900 K": [0.052, 0.51, 4.9, null]}}, "fermi_level_above_the_conduction_band_bottom_eV": {"300 K": [-0.05, 0.02, 0.15, null], "600 K": [-0.17, -0.04, 0.14, null], "900 K": [-0.3, -0.11, 0.11, null]}, "conductivity_mass_in_electron_masses": {"300 K": [0.49, 0.5, 0.52, null], "600 K": [0.51, 0.51, 0.53, null], "900 K": [0.53, 0.54, 0.56, null]}, "seebeck_mass_in_electron_masses": {"300 K": [0.48, 0.48, 0.5, null], "600 K": [0.49, 0.49, 0.49, null], "900 K": [0.49, 0.49, 0.49, null]}, "highest_power_factor_over_relaxation_time_1e10_W_per_m_K2_s": {"300 K": 2.9, "600 K": 7.9, "900 K": 13}, "doping_at_that_power_factor_per_cm3": {"300 K": 3e+19, "600 K": 8e+19, "900 K": 1e+20}, "seebeck_coefficient_at_that_power_factor_microvolt_per_K": {"300 K": -130, "600 K": -136, "900 K": -148}, "gap_of_these_bands_eV": 7.53}, "ground_state": {"method": "r²SCAN", "program": "dft", "energy_above_hull_meV_per_atom": 0, "magnetic_order": "none"}, "notes_on_the_results": {"notes": ["The bands are r²SCAN's, corrected by a fit to HSE06's own levels at 36 k-points. Near the edges the fit misses a point that is left out of it by about 1 meV, on average.", "The bands have a gap of 7.53 eV, against a gap of 6.40 eV in r²SCAN with spin–orbit coupling.", "Within 0.3 eV of their bottom, the conduction bands have minima at Γ (one valley).", "A null Seebeck coefficient at one doping is where the Fermi level would lie over 0.5 eV beyond the gap, which wasn't calculated."]}, "run_times": {"this_property": ["r²SCAN+SOC single point with band energies, 4 runs (24 atoms, 48 k-points): from 32 s (bands at 6 k-points) to 2.2 min (bands at 61 k-points) on 16 vCPUs (Intel Xeon), summing to 5.1 min.", "Gaussian-process model of a hybrid's correction to the bands, 3 runs: 1 to 2 s each on 4 vCPUs (AMD EPYC), summing to 4 s.", "HSE06+SOC single point with band energies, 3 runs (24 atoms, 18 k-points, light settings): from 3.8 min (bands at 9 k-points) to 6.4 min (bands at 12 k-points) on 32 vCPUs (Intel Xeon), summing to 15 min.", "BoltzTraP2, band interpolation and Boltzmann transport (24 atoms, 24 bands, 69 irreducible k-points): 5 s on 4 vCPUs (AMD EPYC).", "BoltzTraP2, band interpolation and search for valleys (24 atoms, 24 bands, 69 irreducible k-points): 2 s on 4 vCPUs (AMD EPYC).", "Together these used 9.5 vCPU-hours."]}}